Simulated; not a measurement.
{"formula": "Ti2ZnIn", "space_group": "I4/mmm", "property": "plasma frequency and Fermi velocity", "method": {"name": "r²SCAN", "program": "The DFT code and BoltzTraP2 26.3.1", "known_error": "In our tests on 28 metals, its plasma frequencies missed the measured ones by 13% in the median and were mostly too high, most of all in the magnets Fe and FeSn, at 1.7 and 2.6 times the measured."}, "notes": ["BoltzTraP2 interpolated the bands from 360 irreducible k-points. The sums over the Fermi surface are at 300 K, without spin–orbit coupling. The plasma frequency is Drude's, unscreened. All electrons are taken to have one mean free path λ, which isn't calculated. Correlations that make electrons heavier are left out.", "These are the figures of the magnetic order that is given, and can change much with that order.", "The remaining notes are on the crystal's structure and ground state.", "r²SCAN can give a metal moments that are too large, or that the real one lacks, and can choose the wrong order."], "values": {"plasma_frequency_eV": 3.62, "rms_fermi_velocity_1e5_m_per_s": 5.56, "resistivity_times_mean_free_path_1e-16_ohm_m2": 21.9, "lowest_plasma_frequency_eV": 2.05, "highest_plasma_frequency_eV": 4.19, "resistivity_times_mean_free_path_along_best_axis_1e-16_ohm_m2": 16.9, "resistivity_times_mean_free_path_along_worst_axis_1e-16_ohm_m2": 53.8}, "structure": {"cell": {"a": 4.033, "c": 8.524}, "sites": [["Ti", "4d", 0, 0.5, 0.25], ["Zn", "2a", 0, 0, 0], ["In", "2b", 0, 0, 0.5]], "relaxed_in": "r²SCAN", "starting_structure": "a calculated one from the Alexandria database"}, "ground_state": {"method": "r²SCAN", "program": "dft", "energy_above_hull_meV_per_atom": 0, "magnetic_order": "antiferromagnetic"}, "notes_on_the_results": {"notes": ["The plasma frequency is 4.19 eV in the ab plane and 2.05 along c, with a root mean square of 3.62. On their own k-mesh, these sums have 0.28 states per eV and atom at the Fermi level.", "The resistivity times λ is 16.9 × 10⁻¹⁶ Ω m² in the ab plane and 53.8 along c, with a harmonic mean of 21.9."]}, "run_times": {"this_property": ["r²SCAN single point with band energies, 5 runs (8 atoms, 576 k-points, spin-polarised): from 6 s (bands at 65 k-points) to 17 s (bands at 320 k-points) on 16 vCPUs (AMD EPYC), summing to 58 s.", "BoltzTraP2, band interpolation and Boltzmann transport, 3 runs (8 atoms, 12 bands): from 6 s (65 irreducible k-points) to 8 s (360 irreducible k-points) on 4 vCPUs (AMD EPYC), summing to 21 s.", "Together these used 17 vCPU-minutes."]}}